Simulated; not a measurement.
{"material": "amorphous SiO₂/largely crystalline HfO₂ with an oxide layer of 75% Be and 25% Sr", "family": "dipole layers between amorphous silica and largely crystalline hafnia", "design": {"dopant": "Be", "codopant": "Sr", "share": 25}, "added_cations_1e14_per_cm2": {"Be": 5.44, "Sr": 1.81}, "method": "Learned potentials made this structure. NEP89 quenched the two films, and PET-MAD relaxed them, and then, with every mass set to 25 u, melted the middle of the stack at 5000 K, held it at 3200 K for 4.5 ps, cooled it to 1400 K in 9 ps and then to 100 K, and relaxed it. r²SCAN at 500 eV (PAW, Γ point, dipole correction) then relaxed it for up to 12 steps, towards 0.12 eV/Å. Atoms tagged 0 stayed where the potentials put them, and those tagged 2 moved as one body. The undoped stacks' and crystalline oxides' values were calculated beforehand in the DFT code, with the same PAW files. A threshold shift is the vacuum step of a blank, which is the same stack with a layer of HfO₂, less this stack's.", "check_against_measurements": "This method missed its check: for six elements, differences between mean shifts were 0.32 V off, where 0.25 was allowed and predicting no change gives 0.44. That supports a large change's direction, and not its size. The other quantities are unchecked. No measured shift was compared for Be. Measured with Sr alone, in other stacks: the most negative of five caps of unknown dose (Kirsch et al., Applied Physics Letters, 2008), whose shifts were 0.25 to 0.6 V in size (Sivasubramani et al., VLSI Symposium 2007).", "limits": "There is no silicon channel, gate metal or fixed charge, and the layer was put at the interface by hand. The potentials have no explicit long-range electrostatics. PET-MAD's energies favour large dipoles more than r²SCAN's do, so it probably exaggerates differences between layers. The slab's free faces can set its gap. The melt's height is fixed by an assumed volume for each oxide, which the added thickness mostly repeats.", "note": "This is one small glass. Its step scatters from glass to glass by 0.6 to 1.2 V, depending on the layer, so only the mean of many is a prediction. A state's shares are as the DFT code divides it among the atoms, and another division would give other shares.", "zero_of_the_shifts": "The blank only adds HfO₂ to HfO₂, which should shift nothing, yet its vacuum step lies 0.26 ± 0.05 V from that of the stack with no layer, for an unknown cause. So the zero of these shifts is unsure by about that much, and those from the blank were mostly more negative than the measured ones.", "threshold_shift_of_all_cells_V": {"mean": -0.321, "standard_error": 0.072, "cells": 128, "mean_from_the_stack_with_no_layer": -0.056}, "r2SCAN": {"vacuum_step_hafnia_less_silica_eV": -2.551, "slab_gap_eV": 2.604, "highest_filled_state_shares": {"Si": 0.02, "O": 0.95, "Hf": 0.0, "Be": 0.01, "Sr": 0.02}, "lowest_empty_state_shares": {"Si": 0.0, "O": 0.4, "Hf": 0.6, "Be": 0.0, "Sr": 0.0}, "threshold_shift_V": 1.155, "largest_force_left_eV_per_angstrom": 0.096, "dopants": {"Be": {"effective_coordination_number": 3.07, "oxygen_bond_angstrom": 1.555, "share_of_its_oxygens_on_Si": 0.41, "share_of_its_oxygens_on_Hf": 0.59}, "Sr": {"effective_coordination_number": 3.62, "oxygen_bond_angstrom": 2.485, "share_of_its_oxygens_on_Si": 0.78, "share_of_its_oxygens_on_Hf": 0.44}}, "Si_O_Si_bridges": 41, "oxygens_on_one_Si": 14, "O_O_bonds": 0}, "structure_from_the_learned_potentials": {"cell_angstrom": [10.5, 10.5, 28.0], "elements": "Si O O Si O O O O O O O O O O Si O O O O Si O Si O Si O O O Si O O Si O Si Si O O O O O Si O O Si Si Si Si Si O O O O O O Si Si O O O Si Si Si Si O O O O O O Si Si O O O O Hf O O Hf Hf O O Hf O O O O O Hf Hf O O Hf Hf O O Hf O O O O O Hf O O O Hf Hf Hf O O Hf O O O Hf O O O O O O O O Hf O Hf Hf Hf Hf O O O O O O O O Hf Hf Hf Hf O O O O O O O Be O Be O Be Be O Be Sr O Sr Be", "tags": "1001111100110100100000001010110110011001000101000001100100111100111110012212212222211111122211212111212122211212122211221122112121112212122211111111111111111111", "positions_angstrom": [[5.559, 5.307, 9.946], [6.033, 1.217, 6.338], [3.886, 8.082, 8.653], [4.268, 3.935, 12.187], [1.093, 1.256, 11.936], [1.032, 6.519, 11.841], [10.27, 0.43, 9.788], [6.929, 4.631, 10.556], [4.447, 2.524, 8.064], [1.002, 2.716, 5.301], [3.046, 2.878, 12.435], [8.45, 2.904, 12.205], [8.086, 0.843, 8.023], [1.51, 7.889, 9.775], [3.244, 1.565, 8.594], [6.092, 9.52, 7.87], [1.013, 3.841, 11.292], [9.304, 9.105, 8.072], [6.905, 5.936, 6.066], [1.547, 9.244, 5.904], [5.449, 5.414, 8.316], [9.769, 4.477, 8.533], [0.288, 3.91, 7.433], [2.596, 6.413, 6.027], [4.862, 2.847, 15.284], [10.462, 9.365, 5.625], [8.08, 9.665, 10.323], [6.982, 0.121, 7.04], [8.623, 3.147, 18.305], [4.39, 4.373, 10.62], [2.14, 1.703, 5.915], [9.268, 5.271, 11.579], [4.891, 8.115, 11.369], [4.805, 9.402, 8.841], [7.857, 9.764, 5.971], [9.028, 3.492, 9.604], [3.292, 8.024, 11.704], [8.753, 5.523, 7.843], [1.642, 5.239, 5.429], [1.902, 2.491, 11.333], [5.622, 3.816, 6.165], [9.032, 7.354, 6.008], [8.516, 5.862, 6.279], [8.84, 2.285, 13.671], [4.952, 2.414, 6.513], [1.085, 7.967, 15.157], [9.152, 8.893, 6.437], [4.192, 6.049, 6.008], [2.104, 0.169, 5.363], [2.278, 7.878, 5.322], [9.487, 4.816, 5.418], [2.694, 2.041, 10.014], [0.718, 9.16, 11.815], [5.515, 5.344, 6.68], [2.284, 7.912, 8.405], [5.141, 9.405, 10.417], [2.138, 6.531, 7.582], [2.01, 1.713, 7.552], [8.921, 10.316, 9.133], [1.701, 7.956, 11.374], [0.346, 5.285, 11.059], [8.353, 4.013, 11.003], [3.814, 0.082, 8.431], [1.738, 9.137, 7.508], [0.217, 5.453, 9.468], [9.32, 0.757, 13.762], [5.476, 6.783, 10.614], [5.582, 3.062, 12.673], [5.977, 3.267, 14.212], [0.465, 4.179, 5.843], [3.65, 2.209, 5.566], [5.808, 8.342, 12.679], [7.276, 10.107, 22.633], [2.028, 3.096, 22.65], [7.709, 8.458, 18.517], [2.028, 10.1, 22.638], [4.472, 6.592, 22.699], [2.132, 8.216, 18.578], [5.901, 3.096, 21.159], [9.716, 3.099, 22.696], [7.276, 3.103, 22.626], [0.656, 10.101, 21.166], [9.717, 6.603, 22.69], [2.435, 7.78, 14.369], [8.22, 8.359, 14.219], [8.739, 10.15, 18.901], [6.086, 4.634, 17.006], [4.948, 2.914, 17.333], [7.408, 4.878, 18.539], [2.028, 6.603, 22.649], [4.472, 3.09, 22.694], [0.658, 3.102, 21.175], [1.924, 4.866, 18.604], [6.103, 3.092, 19.049], [10.041, 4.85, 20.881], [5.114, 10.009, 17.159], [2.064, 8.348, 20.687], [1.376, 10.1, 18.881], [6.186, 10.123, 18.992], [6.424, 4.85, 14.461], [7.312, 8.35, 20.682], [9.983, 6.575, 17.02], [10.039, 8.352, 20.875], [0.599, 4.776, 17.054], [2.067, 4.853, 20.694], [8.57, 8.351, 22.264], [3.32, 1.343, 22.272], [7.714, 1.253, 18.615], [1.364, 7.812, 16.793], [7.314, 4.858, 20.678], [1.994, 1.49, 18.434], [4.471, 10.093, 22.697], [0.762, 6.647, 18.999], [9.717, 10.101, 22.69], [8.567, 1.351, 22.261], [7.311, 1.351, 20.675], [4.405, 9.431, 15.326], [3.208, 3.428, 18.092], [10.04, 1.354, 20.877], [4.784, 1.344, 20.875], [3.783, 1.028, 17.594], [8.578, 6.557, 18.605], [4.79, 4.847, 20.884], [3.32, 8.342, 22.272], [6.317, 1.364, 17.043], [6.278, 8.597, 14.609], [8.568, 4.85, 22.264], [9.038, 9.802, 15.336], [5.902, 10.096, 21.164], [0.863, 3.086, 19.106], [4.981, 7.02, 14.974], [6.528, 8.522, 16.859], [2.064, 1.355, 20.687], [4.788, 8.344, 20.881], [8.498, 5.082, 16.493], [7.278, 6.602, 22.643], [8.748, 1.189, 16.511], [0.658, 6.601, 21.172], [5.907, 6.597, 21.169], [3.323, 4.844, 22.277], [9.935, 3.098, 16.669], [3.312, 6.325, 18.509], [6.019, 6.642, 19.008], [6.985, 10.421, 15.091], [0.515, 9.494, 14.964], [4.054, 8.578, 18.106], [0.99, 1.833, 16.723], [4.166, 5.199, 13.145], [4.645, 7.087, 18.442], [9.154, 8.476, 16.942], [7.086, 4.996, 15.876], [7.363, 2.42, 14.549], [0.445, 0.085, 11.09], [7.291, 1.263, 15.778], [9.881, 3.106, 14.624], [3.783, 8.024, 14.933], [8.728, 8.097, 11.814], [10.423, 6.858, 15.048], [1.484, 1.104, 14.317], [5.088, 5.755, 14.172]]}, "structure_after_r2SCAN": {"cell_angstrom": [10.5, 10.5, 28.0], "elements": "Si O O Si O O O O O O O O O O Si O O O O Si O Si O Si O O O Si O O Si O Si Si O O O O O Si O O Si Si Si Si Si O O O O O O Si Si O O O Si Si Si Si O O O O O O Si Si O O O O Hf O O Hf Hf O O Hf O O O O O Hf Hf O O Hf Hf O O Hf O O O O O Hf O O O Hf Hf Hf O O Hf O O O Hf O O O O O O O O Hf O Hf Hf Hf Hf O O O O O O O O Hf Hf Hf Hf O O O O O O O Be O Be O Be Be O Be Sr O Sr Be", "tags": "1001111100110100100000001010110110011001000101000001100100111100111110012212212222211111122211212111212122211212122211221122112121112212122211111111111111111111", "positions_angstrom": [[5.5, 5.328, 9.936], [6.033, 1.217, 6.338], [3.886, 8.082, 8.653], [4.138, 4.003, 12.142], [1.078, 1.21, 11.936], [1.045, 6.477, 11.831], [10.246, 0.433, 9.797], [6.864, 4.658, 10.55], [4.447, 2.524, 8.064], [1.002, 2.716, 5.301], [2.946, 2.924, 12.422], [8.335, 2.979, 12.202], [8.086, 0.843, 8.023], [1.51, 7.895, 9.777], [3.244, 1.565, 8.594], [6.092, 9.52, 7.87], [0.896, 3.785, 11.282], [9.304, 9.105, 8.072], [6.905, 5.936, 6.066], [1.547, 9.244, 5.904], [5.449, 5.414, 8.316], [9.769, 4.477, 8.533], [0.288, 3.91, 7.433], [2.596, 6.413, 6.027], [4.673, 2.974, 15.225], [10.462, 9.365, 5.625], [8.041, 9.662, 10.301], [6.982, 0.121, 7.04], [8.378, 3.299, 18.292], [4.291, 4.426, 10.578], [2.14, 1.703, 5.915], [9.223, 5.305, 11.546], [4.832, 8.132, 11.352], [4.805, 9.402, 8.841], [7.857, 9.764, 5.971], [8.989, 3.509, 9.597], [3.245, 8.062, 11.724], [8.753, 5.523, 7.843], [1.642, 5.239, 5.429], [1.837, 2.468, 11.308], [5.622, 3.816, 6.165], [9.032, 7.354, 6.008], [8.516, 5.862, 6.279], [8.68, 2.419, 13.687], [4.952, 2.414, 6.513], [0.885, 8.072, 15.107], [9.152, 8.893, 6.437], [4.192, 6.049, 6.008], [2.104, 0.169, 5.363], [2.278, 7.878, 5.322], [9.487, 4.816, 5.418], [2.682, 2.032, 10.016], [0.636, 9.12, 11.816], [5.515, 5.344, 6.68], [2.284, 7.912, 8.405], [5.112, 9.426, 10.421], [2.138, 6.531, 7.582], [2.01, 1.713, 7.552], [8.908, 10.314, 9.13], [1.654, 7.944, 11.378], [0.312, 5.271, 11.052], [8.294, 4.055, 10.972], [3.814, 0.082, 8.431], [1.738, 9.137, 7.508], [0.222, 5.445, 9.464], [9.188, 0.902, 13.792], [5.424, 6.8, 10.614], [5.464, 3.153, 12.631], [5.813, 3.385, 14.17], [0.465, 4.179, 5.843], [3.65, 2.209, 5.566], [5.756, 8.356, 12.658], [7.02, 10.245, 22.574], [1.772, 3.234, 22.591], [7.484, 8.594, 18.474], [1.772, 10.238, 22.579], [4.215, 6.731, 22.64], [1.893, 8.351, 18.521], [5.644, 3.234, 21.1], [9.459, 3.238, 22.637], [7.019, 3.241, 22.568], [0.399, 10.239, 21.108], [9.461, 6.741, 22.631], [2.246, 7.859, 14.346], [8.066, 8.5, 14.224], [8.496, 10.294, 18.876], [5.843, 4.764, 16.946], [4.713, 3.041, 17.267], [7.159, 5.022, 18.48], [1.772, 6.741, 22.59], [4.215, 3.229, 22.635], [0.401, 3.24, 21.116], [1.694, 5.001, 18.545], [5.845, 3.224, 18.992], [9.784, 4.988, 20.822], [4.888, 10.137, 17.092], [1.808, 8.486, 20.628], [1.141, 10.234, 18.828], [5.942, 10.26, 18.934], [6.252, 4.97, 14.408], [7.056, 8.488, 20.623], [9.745, 6.708, 16.97], [9.783, 8.49, 20.816], [0.381, 4.918, 16.999], [1.811, 4.991, 20.635], [8.314, 8.489, 22.205], [3.064, 1.481, 22.213], [7.476, 1.397, 18.561], [1.14, 7.923, 16.747], [7.058, 4.996, 20.619], [1.772, 1.622, 18.377], [4.215, 10.231, 22.638], [0.517, 6.782, 18.946], [9.461, 10.239, 22.631], [8.311, 1.489, 22.202], [7.055, 1.489, 20.616], [4.211, 9.543, 15.254], [2.968, 3.548, 18.042], [9.783, 1.492, 20.818], [4.528, 1.482, 20.816], [3.542, 1.15, 17.51], [8.335, 6.692, 18.573], [4.533, 4.985, 20.825], [3.064, 8.481, 22.213], [6.083, 1.495, 16.99], [6.123, 8.705, 14.586], [8.311, 4.988, 22.205], [8.872, 9.956, 15.32], [5.646, 10.235, 21.105], [0.608, 3.218, 19.034], [4.804, 7.124, 14.926], [6.307, 8.64, 16.82], [1.808, 1.494, 20.628], [4.532, 8.482, 20.822], [8.253, 5.233, 16.466], [7.021, 6.74, 22.584], [8.526, 1.331, 16.517], [0.402, 6.739, 21.113], [5.65, 6.735, 21.11], [3.067, 4.982, 22.218], [9.728, 3.226, 16.677], [3.071, 6.464, 18.47], [5.758, 6.783, 18.955], [6.799, 10.543, 15.074], [0.342, 9.612, 14.946], [3.815, 8.72, 18.045], [0.771, 1.94, 16.677], [4.005, 5.27, 13.094], [4.393, 7.236, 18.381], [8.945, 8.618, 16.931], [6.855, 5.139, 15.832], [7.188, 2.539, 14.544], [0.405, 0.048, 11.093], [7.088, 1.388, 15.751], [9.674, 3.274, 14.648], [3.61, 8.126, 14.869], [8.586, 8.096, 11.815], [10.203, 6.985, 14.999], [1.409, 1.193, 14.312], [4.917, 5.868, 14.104]]}, "run_times": ["melt and quench of 2 cells with the learned potential PET-MAD, 64 runs (160 atoms): 2,404 to 5,234 s each on 4 vCPUs (AMD EPYC, Intel Xeon).", "r²SCAN relaxation, 128 runs (160 atoms): 104 to 851 s each on 16 vCPUs (AMD EPYC, Intel Xeon).", "HSE06 single point, 4 runs (160 atoms): 372 to 573 s each on 16 vCPUs (AMD EPYC, Intel Xeon)."]}